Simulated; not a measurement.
{"formula": "Mo2C", "space_group": "P-31m", "property": "optical response and colour of a metal", "method": {"name": "r²SCAN", "program": "dft", "known_error": "In our tests on 21 metals, its reflectance near 633 nm missed the measured one by 4 percentage points in the median, but by 19 to 28 in copper, TiN and AuAl₂, and in an earlier test by 38 in VN."}, "notes": ["The spectrum is that of independent particles, without local fields or spin–orbit coupling. The free electrons' damping isn't calculated, but taken as 0.1 eV. The transitions between bands are smeared by 0.1 eV, and their lifetimes, which would smooth peaks and dips, are left out.", "A reflectance is a flat surface's at normal incidence, and the colour is that of its mirror reflection in daylight. They and ε are means over polarisations. The film is free-standing and has that mean ε, and the sunlight is AM1.5G. The sphere is far smaller than the wavelength, and a value for a range is a mean over photon energy.", "The lowest plasmon is taken as the first energy at which ε₁ rises through zero with an ε₂ under 2, or under 5 if that zero is sharp."], "structure": {"cell": {"a": 5.216, "c": 4.751}, "sites": [["Mo", "6k", 0.3334, 0, 0.2481], ["C", "1a", 0, 0, 0], ["C", "2d", "1/3", "2/3", 0.5]], "relaxed_in": "r²SCAN", "starting_structure": "a calculated one from the Open Quantum Materials Database"}, "values": {"unscreened_plasma_energy_of_free_electrons_eV": 4.69, "polarisation_of_plasmon_and_onset": "none, as they are those of the mean ε", "lowest_plasmon_eV": null, "interband_onset_eV": null, "reflectance_percent": {"450 nm": 54, "550 nm": 55, "633 nm": 57, "650 nm": 57}, "permittivity_at_633_nm": {"ε1": 0.79, "ε2": 26}, "interband_ε2": {"0.5 eV": 119, "0.75 eV": 64, "1 eV": 38, "1.25 eV": 29, "1.5 eV": 26, "2 eV": 25, "3 eV": 21, "5 eV": 12}, "colour_CIELAB": {"L*": 79, "a*": 0, "b*": 2, "C*": 2}, "sunlight_absorbed_by_an_opaque_piece_percent": 38, "daylight_through_a_10_nm_film_percent": 18, "width_of_hyperbolic_range_eV": 0.0, "absorption_of_a_small_sphere_in_water_um2_per_um3": {"400 to 700 nm": 11, "700 to 1350 nm": 4.7}, "mean_interband_ε2_from_800_to_2500_nm": 48}, "ground_state": {"method": "r²SCAN", "program": "dft", "energy_above_hull_meV_per_atom": 19, "magnetic_order": "none"}, "notes_on_the_results": {"notes": ["The free electrons' plasma energy is 4.69 eV (4.7 across c and 4.6 along c). The mean ε₁ first rises through zero at 1.59 eV, but with an ε₂ of 26 that is too damped to count as a plasmon. The mean ε has no plasmon up to 24 eV.", "The mean ε₂ of the transitions between bands is already over 1 at 0.3 eV, the lowest energy that is looked at, so no onset is given.", "At 633 nm, by axis, ε is 1.3 + 24i across c and −0.19 + 29i along c. Depending on the polarisation, it reflects 56% across c and 60% along c, a contrast of 4 points.", "The absorption of a small sphere of it in water has no strong, clear peak between 0.5 and 5 eV, but rises to 44 μm² per μm³ by 5 eV. The sphere's plasmon needs ε₁ near −3.5 and a small ε₂.", "From 2.54 eV to 3.22 eV, ε₁ is negative for one polarisation and positive for another, and that is the widest of several such stretches. But to count as hyperbolic it has to be larger in size than ε₂ in both, and no such range is 0.05 eV wide. Within that stretch it comes nearest at 3.14 eV, where ε is 1.7 + 22i across c and −1.4 + 21i along c.", "The remaining notes are on the crystal's structure and ground state.", "The crystal lies 19 meV per atom above another structure of this formula, one from the Materials Project in space group Pbcn."]}, "run_times": {"this_property": ["r²SCAN single point with independent-particle optics (9 atoms, 9×9×9 k-mesh, 67 empty bands): 21 min on 4 vCPUs (AMD EPYC)."]}}